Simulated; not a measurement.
{"formula": "LiAlSiO4·H2O", "space_group": "Pna2_1", "property": "lattice thermal conductivity", "of": {"temperature_K": 600}, "method": {"name": "the phonons' Boltzmann equation with three-phonon, four-phonon and isotope scattering, and wave-like tunnelling between branches, on forces from r²SCAN", "program": "The DFT code, phono3py 4.13 and FourPhonon 1.3, with our own scripts for the force constants", "known_error": "In our tests near 300 K, some in PBEsol, crystals that were too anharmonic for this method or had imaginary modes came out at 0.3 to 4 times the measured value."}, "notes": ["An element's sites are numbered in the order in which the structure lists them.", "Wavevectors q are in the reciprocal axes of the conventional cell.", "The remaining notes are on the crystal's structure and ground state.", "The gap in r²SCAN is typically 20 to 30% too narrow, by our tests."], "caution": "Some of these results are doubtful; see the notes after them.", "values": {"conductivity_W_per_m_K": null}, "structure": {"cell": {"a": 10.466, "b": 8.123, "c": 4.961}, "sites": [["Li", "4a", 0.1908, 0.1859, 0], ["Al", "4a", 0.1548, 0.5853, 0.0062], ["H", "4a", 0.0188, 0.9529, 0.6235], ["H", "4a", 0.0254, 0.8307, 0.3738], ["Si", "4a", 0.1441, 0.3752, 0.5073], ["O", "4a", 0.0234, 0.0816, -0.0418], ["O", "4a", 0.0041, 0.6662, 0.0691], ["O", "4a", 0.1725, 0.399, 0.1866], ["O", "4a", 0.1839, 0.5449, 0.6639], ["O", "4a", 0.2306, 0.2247, 0.6223]], "relaxed_in": "r²SCAN", "starting_structure": "a calculated one from the Materials Project"}, "ground_state": {"method": "r²SCAN", "program": "dft", "energy_above_hull_meV_per_atom": 5, "magnetic_order": "none"}, "notes_on_the_results": {"notes": ["The conductivity isn't settled, since at 600 K the calculated widths of its phonons are on average 85.9% of their frequencies, counting none as over 100%, and we trust this perturbation theory only up to 8%. Without four-phonon scattering, whose calculated rates are unsure once they are so high, the mean width would be 15.4%. The fitted force constants give no imaginary phonon.", "The solution itself came to 2.00 W/(m K), as a mean over directions. That and the figures below may be far off, and count as no values. In our tests, crystals that were too anharmonic mostly came out at 0.4 to 0.9 times their measured conductivities, but CuI at 4 times. The force constants were fitted to the forces in 70 randomly displaced supercells, with Born charges found by perturbation theory with r²SCAN.", "By direction, the solution came to 1.45 W/(m K) along a, 1.86 along b and 2.71 along c.", "The heat capacity is 3.13 MJ/(m³ K). In displacements as large as classical thermal motion's, the cubic forces are 22% of the harmonic ones. The strongest bonds set that figure, which says little of a loosely held atom. Over all the modes, most of which carry little heat, the phonons' widths are on average 85.9% of their frequencies, and would be 15.4% without four-phonon scattering. Four-phonon collisions make 86% of the scattering of those that carry the heat.", "Half of the heat is carried by phonons below 144 cm⁻¹, and nine tenths below 1009, in a spectrum that reaches 3686 and whose widest gap runs from 1569 to 3541. Half is carried by free paths of over 0.18 nm, in modes that hold 1.3% of the heat capacity. Half is carried by phonons that are faster than 2.6 km/s, and half by those that live longer than 0.11 ps. These medians follow whichever modes still carry the heat, so more scattering can raise them.", "By frequency, in steps of 200 cm⁻¹ from zero, the shares of the heat are 53, 16, 3, 4, 14 and 10%. By branch, counted from the lowest at each wavevector, the first 6 carry 28, 13, 1, 2, 1 and 0%, and the other 114 together 56%.", "These are the 8 modes with the largest shares of the heat on this mesh of 105 wavevectors, each with its number of equivalent wavevectors, its frequency, speed and lifetime, and their joint share: branch 1 at q = (0, 0, 1/7), ×2, 33 cm⁻¹, 3.5 km/s, 1.1 ps, 13.3%; branch 2 at q = (1/3, 0, 0), ×2, 43 cm⁻¹, 3.5 km/s, 0.46 ps, 6.7%; branch 1 at q = (0, 1/5, 1/7), ×4, 47 cm⁻¹, 3.6 km/s, 0.22 ps, 4.7%; branch 1 at q = (1/3, 1/5, 0), ×4, 41 cm⁻¹, 3.6 km/s, 0.20 ps, 4.5%; branch 2 at q = (0, 0, 1/7), ×2, 43 cm⁻¹, 4.3 km/s, 0.12 ps, 2.2%; branch 1 at q = (0, 1/5, 0), ×2, 35 cm⁻¹, 4.1 km/s, 0.13 ps, 1.7%; branch 4 at q = (0, 0, 1/7), ×2, 72 cm⁻¹, 6.0 km/s, 0.04 ps, 1.3%; branch 2 at q = (0, 1/5, 1/7), ×4, 49 cm⁻¹, 3.7 km/s, 0.06 ps, 1.3%. The modes nearest Γ also stand for the longer waves that the mesh misses, so their shares, and those of the lowest frequencies, depend on the mesh. The four-phonon rates are sampled at random, so the lifetime and share of a mode that is scattered mostly that way can be far off.", "It would be 31% higher without four-phonon scattering, the same with one isotope of each element, and the same by relaxation times, which treat every collision as resisting the flow. Tunnelling between modes gives 98% of it, or 2.0 W/(m K), which is left out of the shares of the heat above. In grains of 100 nm, whose walls scatter every phonon, it is 2.00 W/(m K), or 100% as much. That includes 2.0 W/(m K) of tunnelling, which was calculated again with the walls' scattering added to the modes' widths. Of the heat in those grains, tunnelling aside, half is carried below 144 cm⁻¹ and nine tenths below 1009, and the lowest three branches carry 41%. With tunnelling, the conductivity within such a grain is 1.45 W/(m K) along a, 1.86 along b and 2.71 along c. Tunnelling isn't calculated again for the mean values without four-phonon scattering and with one isotope of each element, but is held at 2.0 W/(m K).", "By the fitted force constants, the lowest optical mode at Γ is 54 cm⁻¹, with 64% of its kinetic energy on O (28% on O5 and 12% on O4), 16% on Si and 13% on Al; and the lowest mode of the waves that double the cell, at q = (1/2, 0, 0), is 53 cm⁻¹, moving the atoms mostly along c, with 60% of its kinetic energy on O (21% on O1 and 11% on O5), 16% on Si and 16% on Al. A mode can be low because its atoms are heavy, so these shares needn't show which atom is held most loosely.", "At 600 K its phonons are strongly damped. Heat then also shifts their frequencies, which is left out, and can change the value by a third or more. The widths and the four-phonon share may be too high, and the conductivity too low, since the crystal has stiff bonds, with phonons up to 3686 cm⁻¹, and where such bonds swing, as in a molecular ion, this method can overstate four-phonon scattering. Hydrogen's zero-point motion is large, and its effect on the force constants is left out. In our test, r²SCAN gave LiH 1.5 times its measured conductivity, and NaH 3 times a pressed pellet's.", "A separate calculation of its harmonic spectrum, by frozen waves, found no imaginary mode at its own wavevectors."]}, "run_times": {"this_property": ["Drawing of randomly displaced supercells: 6 s on 4 vCPUs (AMD EPYC).", "r²SCAN single point, 74 runs: from 8 s (120 atoms, 3 k-points) to 36 s (200 atoms, 4 k-points) on 16 vCPUs (AMD EPYC), summing to 19 min.", "r²SCAN DFPT permittivity and Born charges with their ground state (40 atoms, 24 k-points, further k-points of its own for the field's response): 23 s on 16 vCPUs (AMD EPYC).", "phono3py and FourPhonon, phonon Boltzmann transport with three-phonon scattering and randomly sampled four-phonon processes, after a fit of force constants to given forces (40 atoms, 105 three-phonon q-points): 15 min on 16 vCPUs (AMD EPYC).", "Together these used 9.1 vCPU-hours."]}}